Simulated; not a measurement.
{"material": "amorphous SiO₂/largely crystalline HfO₂ with an oxide layer of 75% Lu and 25% Pm", "family": "dipole layers between amorphous silica and largely crystalline hafnia", "design": {"dopant": "Pm", "codopant": "Lu", "share": 75}, "added_cations_1e14_per_cm2": {"Lu": 5.44, "Pm": 1.81}, "method": "Learned potentials made this structure. NEP89 quenched the two films, and PET-MAD relaxed them, and then, with every mass set to 25 u, melted the middle of the stack at 5000 K, held it at 3200 K for 4.5 ps, cooled it to 1400 K in 9 ps and then to 100 K, and relaxed it. r²SCAN in our DFT code at 500 eV (PAW, Γ point, dipole correction) then relaxed it for up to 12 steps, towards 0.12 eV/Å. Atoms tagged 0 stayed where the potentials put them, and those tagged 2 moved as one body. The undoped stacks' and crystalline oxides' values were calculated beforehand in our DFT code, with the same PAW files. A threshold shift is the vacuum step of a blank, which is the same stack with a layer of HfO₂, less this stack's. The learned potential is poor for open 4f shells, so it melted La in place of Pm, and only the DFT relaxation tells the two apart. There Pm is trivalent, with its 4f electrons held in the core, so their levels are left out of the gap.", "check_against_measurements": "This method missed its check: for six elements, differences between mean shifts were 0.32 V off, where 0.25 was allowed and predicting no change gives 0.44. That supports a large change's direction, and not its size. The other quantities are unchecked. No measured shift was compared for Lu. No measured shift was compared for Pm.", "limits": "There is no silicon channel, gate metal or fixed charge, and the layer was put at the interface by hand. The potentials have no explicit long-range electrostatics. PET-MAD's energies favour large dipoles more than r²SCAN's do, so it probably exaggerates differences between layers. The slab's free faces can set its gap. The melt's height is fixed by an assumed volume for each oxide, which the added thickness mostly repeats.", "note": "This is one small glass. Its step scatters from glass to glass by 0.6 to 1.2 V, depending on the layer, so only the mean of many is a prediction. A state's shares are as our DFT code divides it among the atoms, and another division would give other shares.", "caution": "Some of these results are doubtful; see the notes after them.", "zero_of_the_shifts": "The blank only adds HfO₂ to HfO₂, which should shift nothing, yet its vacuum step lies 0.26 ± 0.05 V from that of the stack with no layer, for an unknown cause. So the zero of these shifts is unsure by about that much, and those from the blank were mostly more negative than the measured ones.", "threshold_shift_of_all_cells_V": {"mean": -0.288, "standard_error": 0.068, "cells": 128, "mean_from_the_stack_with_no_layer": -0.024}, "r2SCAN": {"vacuum_step_hafnia_less_silica_eV": -0.64, "slab_gap_eV": 4.075, "highest_filled_state_shares": {"O": 0.94, "Si": 0.0, "Hf": 0.05, "Lu": 0.0, "Pm": 0.0}, "lowest_empty_state_shares": {"O": 0.62, "Si": 0.06, "Hf": 0.07, "Lu": 0.2, "Pm": 0.06}, "threshold_shift_V": -1.221, "largest_force_left_eV_per_angstrom": 0.191, "dopants": {"Lu": {"effective_coordination_number": 4.96, "oxygen_bond_angstrom": 2.169, "share_of_its_oxygens_on_Si": 0.5, "share_of_its_oxygens_on_Hf": 0.58}, "Pm": {"effective_coordination_number": 5.01, "oxygen_bond_angstrom": 2.373, "share_of_its_oxygens_on_Si": 0.2, "share_of_its_oxygens_on_Hf": 0.7}}, "Si_O_Si_bridges": 42, "oxygens_on_one_Si": 12, "O_O_bonds": 0}, "structure_from_the_learned_potentials": {"cell_angstrom": [10.5, 10.5, 29.0], "elements": "O O O O Si O Si O O O O O Si O O Si Si Si O Si Si O O O Si O Si O O Si O O O Si O O O O O Si Si O O Si O O O O O Si Si O O O O O O Si Si O Si O O O Si Si O O Si O O Si O Hf Hf O O O O O O O O O O O O Hf O O Hf Hf O O O Hf Hf O O Hf O Hf Hf O Hf Hf Hf Hf O O Hf O Hf O O O O O O O O O O Hf O O O O Hf Hf Hf Hf O O O O Hf O Hf O O Hf O O O Lu Lu O O Lu O O O O Pm Lu Lu O O Lu O O O Pm", "tags": "01001111001000010100011011110001001000001110110010001011111100011010110121211222221112211222122211121112112111222212111121112122211212222221211111111111111111111111", "positions_angstrom": [[7.958, 3.794, 7.567], [6.318, 8.527, 9.89], [5.118, 6.359, 5.267], [9.864, 5.05, 6.016], [3.713, 10.453, 10.365], [0.783, 2.951, 9.702], [3.209, 4.327, 10.91], [9.549, 9.714, 12.288], [9.252, 0.925, 7.718], [0.346, 1.408, 5.585], [3.756, 6.974, 14.172], [6.62, 9.999, 7.581], [1.799, 3.466, 8.529], [5.679, 4.941, 7.356], [5.818, 0.955, 5.408], [8.074, 6.177, 14.88], [1.825, 1.175, 6.263], [7.802, 1.109, 14.199], [1.164, 7.209, 6.474], [4.845, 2.131, 5.959], [5.746, 4.946, 5.723], [6.383, 3.554, 9.626], [8.592, 1.574, 12.87], [1.703, 10.051, 6.268], [4.918, 0.433, 13.259], [6.511, 0.203, 13.701], [6.918, 7.355, 10.824], [7.124, 4.001, 12.18], [5.318, 7.782, 7.596], [0.31, 5.913, 7.048], [3.46, 8.271, 5.922], [4.478, 1.87, 13.827], [8.858, 8.914, 8.747], [5.643, 9.071, 8.53], [2.748, 1.252, 10.26], [2.117, 8.838, 8.347], [7.311, 4.863, 5.258], [4.976, 3.59, 5.207], [1.847, 2.175, 7.551], [2.095, 8.552, 6.749], [9.525, 7.551, 9.308], [0.909, 7.883, 13.497], [8.723, 0.723, 10.308], [9.296, 1.217, 6.089], [7.001, 7.811, 12.35], [3.168, 3.886, 9.323], [4.357, 10.012, 8.848], [9.771, 6.56, 8.073], [6.151, 5.98, 10.55], [6.4, 3.652, 8.04], [5.002, 7.804, 5.996], [8.697, 2.614, 5.513], [8.548, 7.049, 10.522], [8.28, 0.032, 5.539], [0.437, 10.321, 9.476], [0.44, 1.374, 11.793], [4.689, 4.078, 11.579], [9.373, 10.486, 9.015], [9.443, 0.716, 11.794], [0.414, 7.81, 10.151], [6.719, 10.214, 5.944], [3.318, 1.574, 5.685], [5.481, 2.404, 7.469], [2.259, 3.294, 11.796], [1.521, 2.14, 10.908], [8.514, 4.124, 6.07], [4.746, 0.192, 11.608], [6.064, 8.851, 5.319], [6.202, 4.403, 10.978], [2.619, 9.278, 10.794], [1.253, 4.799, 7.78], [1.405, 9.048, 9.748], [6.243, 2.389, 21.97], [8.929, 5.846, 19.597], [7.708, 2.387, 23.362], [2.073, 7.275, 16.616], [10.175, 4.098, 20.141], [0.99, 5.889, 21.973], [0.991, 9.394, 21.969], [0.993, 2.392, 21.979], [8.966, 9.402, 21.772], [3.754, 7.643, 23.728], [8.124, 4.037, 18.716], [9.515, 5.948, 14.089], [0.158, 3.849, 16.564], [6.56, 4.135, 23.792], [3.717, 9.404, 21.773], [0.554, 0.669, 18.15], [4.522, 9.268, 18.121], [3.753, 4.141, 23.739], [5.13, 7.638, 22.263], [7.713, 5.886, 23.361], [2.717, 5.805, 11.163], [1.316, 7.642, 23.782], [8.969, 2.39, 21.78], [5.124, 0.64, 22.262], [8.672, 9.159, 16.401], [4.912, 7.59, 20.087], [8.719, 0.2, 15.178], [10.374, 0.642, 22.264], [4.39, 0.622, 20.019], [3.698, 2.562, 19.616], [3.439, 9.126, 19.746], [6.566, 7.637, 23.788], [3.69, 5.748, 19.658], [5.881, 7.689, 18.073], [7.713, 9.391, 23.358], [0.999, 4.064, 18.556], [10.304, 0.966, 20.084], [9.454, 1.878, 17.816], [2.463, 5.889, 23.358], [6.24, 9.389, 21.973], [2.461, 2.391, 23.367], [9.0, 4.141, 23.736], [5.325, 7.438, 16.135], [1.309, 0.639, 23.791], [2.391, 4.211, 20.012], [4.93, 4.086, 20.119], [1.91, 2.217, 18.462], [6.664, 5.705, 14.311], [9.0, 0.639, 23.737], [10.158, 7.47, 20.059], [4.498, 2.188, 17.756], [8.718, 2.255, 19.716], [6.557, 0.64, 23.788], [4.747, 6.0, 17.983], [3.751, 0.642, 23.735], [1.312, 4.143, 23.793], [10.378, 7.642, 22.26], [0.289, 5.827, 15.924], [0.664, 7.916, 18.371], [10.377, 4.139, 22.268], [7.15, 1.212, 19.5], [8.967, 5.892, 21.776], [9.005, 7.643, 23.729], [3.72, 5.887, 21.776], [2.462, 9.394, 23.357], [3.718, 2.394, 21.781], [5.125, 4.136, 22.267], [9.841, 9.539, 17.986], [6.241, 5.885, 21.976], [3.73, 6.014, 16.127], [2.38, 7.316, 19.463], [7.588, 6.972, 18.763], [0.031, 5.896, 18.13], [2.151, 6.281, 13.092], [5.833, 3.685, 13.858], [1.498, 0.518, 16.268], [1.758, 9.663, 18.839], [8.541, 3.43, 16.704], [4.211, 9.67, 13.997], [2.596, 4.748, 17.482], [8.517, 5.522, 16.279], [1.832, 5.164, 14.844], [2.098, 9.102, 15.098], [5.745, 0.539, 18.22], [5.678, 7.935, 14.125], [7.341, 2.47, 15.013], [4.43, 4.285, 15.376], [9.347, 7.791, 12.784], [7.962, 7.854, 14.846], [6.962, 9.383, 17.313], [10.208, 7.798, 16.321], [2.893, 2.695, 16.008]]}, "structure_after_r2SCAN": {"cell_angstrom": [10.5, 10.5, 29.0], "elements": "O O O O Si O Si O O O O O Si O O Si Si Si O Si Si O O O Si O Si O O Si O O O Si O O O O O Si Si O O Si O O O O O Si Si O O O O O O Si Si O Si O O O Si Si O O Si O O Si O Hf Hf O O O O O O O O O O O O Hf O O Hf Hf O O O Hf Hf O O Hf O Hf Hf O Hf Hf Hf Hf O O Hf O Hf O O O O O O O O O O Hf O O O O Hf Hf Hf Hf O O O O Hf O Hf O O Hf O O O Lu Lu O O Lu O O O O Pm Lu Lu O O Lu O O O Pm", "tags": "01001111001000010100011011110001001000001110110010001011111100011010110121211222221112211222122211121112112111222212111121112122211212222221211111111111111111111111", "positions_angstrom": [[7.958, 3.794, 7.567], [6.304, 8.472, 9.862], [5.118, 6.359, 5.267], [9.864, 5.05, 6.016], [3.671, 10.421, 10.35], [0.778, 2.959, 9.694], [3.249, 4.31, 10.86], [9.53, 9.636, 12.142], [9.252, 0.925, 7.718], [0.346, 1.408, 5.585], [3.442, 6.804, 14.043], [6.62, 9.999, 7.581], [1.799, 3.466, 8.529], [5.679, 4.941, 7.356], [5.818, 0.955, 5.408], [7.848, 5.926, 14.674], [1.825, 1.175, 6.263], [7.669, 0.919, 14.16], [1.164, 7.209, 6.474], [4.845, 2.131, 5.959], [5.746, 4.946, 5.723], [6.402, 3.473, 9.607], [8.552, 1.421, 12.911], [1.703, 10.051, 6.268], [4.798, 0.22, 13.241], [6.398, 0.05, 13.607], [6.877, 7.282, 10.782], [7.121, 3.781, 12.155], [5.318, 7.782, 7.596], [0.31, 5.913, 7.048], [3.46, 8.271, 5.922], [4.276, 1.621, 13.831], [8.858, 8.914, 8.747], [5.643, 9.071, 8.53], [2.722, 1.239, 10.289], [2.117, 8.838, 8.347], [7.311, 4.863, 5.258], [4.976, 3.59, 5.207], [1.847, 2.175, 7.551], [2.095, 8.552, 6.749], [9.509, 7.545, 9.313], [0.72, 7.789, 13.47], [8.71, 0.76, 10.285], [9.296, 1.217, 6.089], [6.874, 7.746, 12.298], [3.193, 3.842, 9.286], [4.357, 10.012, 8.848], [9.771, 6.56, 8.073], [6.181, 5.866, 10.521], [6.4, 3.652, 8.04], [5.002, 7.804, 5.996], [8.697, 2.614, 5.513], [8.516, 7.028, 10.503], [8.28, 0.032, 5.539], [0.424, 10.307, 9.472], [0.402, 1.388, 11.797], [4.704, 3.981, 11.544], [9.364, 10.487, 9.018], [9.42, 0.673, 11.774], [0.414, 7.767, 10.121], [6.719, 10.214, 5.944], [3.318, 1.574, 5.685], [5.481, 2.404, 7.469], [2.242, 3.336, 11.756], [1.496, 2.145, 10.913], [8.514, 4.124, 6.07], [4.7, 0.078, 11.59], [6.064, 8.851, 5.319], [6.242, 4.292, 10.973], [2.582, 9.253, 10.782], [1.253, 4.799, 7.78], [1.376, 9.023, 9.738], [6.03, 2.003, 21.818], [8.736, 5.486, 19.454], [7.494, 2.001, 23.211], [1.808, 6.99, 16.491], [9.994, 3.73, 19.992], [0.776, 5.503, 21.821], [0.777, 9.008, 21.818], [0.779, 2.006, 21.828], [8.752, 9.016, 21.62], [3.541, 7.257, 23.577], [7.904, 3.74, 18.617], [9.298, 5.784, 13.895], [-0.174, 3.606, 16.199], [6.347, 3.749, 23.64], [3.504, 9.018, 21.622], [0.464, 0.32, 17.982], [4.273, 8.854, 17.937], [3.539, 3.755, 23.588], [4.917, 7.252, 22.112], [7.499, 5.5, 23.21], [2.817, 5.81, 11.058], [1.102, 7.256, 23.63], [8.755, 2.004, 21.629], [4.911, 0.254, 22.11], [8.438, 8.858, 16.324], [4.7, 7.212, 19.938], [8.513, -0.008, 15.187], [10.161, 0.256, 22.113], [4.298, 0.251, 19.867], [3.518, 2.203, 19.458], [3.246, 8.738, 19.593], [6.352, 7.251, 23.636], [3.415, 5.387, 19.554], [5.625, 7.244, 17.916], [7.499, 9.005, 23.207], [0.677, 3.58, 18.239], [10.132, 0.577, 19.934], [9.71, 1.954, 17.822], [2.249, 5.503, 23.207], [6.026, 9.003, 21.822], [2.248, 2.005, 23.215], [8.786, 3.755, 23.584], [5.081, 7.02, 15.984], [1.095, 0.253, 23.639], [2.155, 3.847, 19.68], [4.701, 3.732, 19.976], [1.848, 1.821, 18.264], [6.428, 5.515, 14.057], [8.786, 0.253, 23.585], [9.939, 7.128, 19.908], [4.361, 1.831, 17.582], [8.636, 1.949, 19.59], [6.344, 0.254, 23.636], [4.373, 5.613, 17.826], [3.537, 0.256, 23.584], [1.098, 3.757, 23.642], [10.164, 7.256, 22.108], [0.063, 5.534, 15.733], [0.436, 7.573, 18.232], [10.163, 3.753, 22.116], [7.172, 0.927, 18.905], [8.754, 5.506, 21.624], [8.791, 7.257, 23.577], [3.506, 5.501, 21.624], [2.248, 9.008, 23.205], [3.504, 2.008, 21.63], [4.911, 3.75, 22.115], [9.656, 9.298, 17.828], [6.028, 5.499, 21.825], [3.402, 5.654, 15.939], [2.149, 6.966, 19.321], [7.34, 6.563, 18.629], [-0.17, 5.51, 17.98], [1.861, 6.13, 12.895], [5.642, 3.446, 13.734], [1.424, 0.192, 16.107], [1.573, 9.312, 18.708], [8.281, 3.155, 16.617], [4.094, 9.445, 13.957], [2.234, 4.262, 17.065], [8.191, 5.193, 16.054], [1.605, 5.001, 14.602], [2.045, 8.779, 15.016], [5.533, 0.131, 18.029], [5.429, 7.604, 14.01], [7.117, 2.252, 14.94], [4.212, 4.011, 15.17], [9.146, 7.78, 12.828], [7.73, 7.615, 14.741], [6.714, 8.94, 17.189], [9.874, 7.431, 16.289], [2.85, 2.292, 15.932]]}, "notes_on_the_results": {"known_limit": "Where our DFT code holds a lanthanide's 4f shell in the core, it uses pslibrary's PAW files with an added f projector. That projector was set by agreement with VASP, so a repeat in VASP isn't wholly independent. "}, "run_times": ["melt and quench of 2 cells with the learned potential PET-MAD, 64 runs (164 atoms): 2,552 to 5,030 s each on 4 vCPUs (AMD EPYC, Intel Xeon).", "r²SCAN relaxation in our DFT code, 128 runs (164 atoms): 147 to 1,136 s each on 16 vCPUs (AMD EPYC, Intel Xeon).", "HSE06 single point in our DFT code, 4 runs (164 atoms): 464 to 1,301 s each on 16 vCPUs (AMD EPYC, Intel Xeon)."]}